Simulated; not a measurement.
{"formula": "Cs2LiGaCl6", "space_group": "P-3m1", "property": "effective masses", "method": {"name": "r²SCAN+rVV10 without spin–orbit coupling or phonons, as the bare bands' conductivity masses, averaged over each edge's carriers at 300 K", "program": "The DFT code and BoltzTraP2 26.3.1", "known_error": "In our tests against HSE06 with spin–orbit coupling, r²SCAN's mean masses were 8% off for the electrons of 12 semiconductors and 13% off for the holes of nine, which were mostly too light."}, "notes": ["A carrier's mass is the harmonic mean over directions.", "The distance to the next band is the least at one k-point, among the states within 0.1 eV of the edge.", "A density-of-states mass gives the effective density of states at 300 K, and can lie under the conductivity mass where a band isn't parabolic.", "The remaining notes are on the crystal's structure and ground state.", "The gap of a halide in r²SCAN+rVV10 is typically 25 to 35% too narrow, by our tests."], "values": {"electron_mass_mₑ": 0.94, "electron_masses_by_direction_mₑ": {"in the ab plane": 0.73, "along c": 2.4}, "electron_density_of_states_mass_mₑ": 0.99, "effective_density_of_conduction_states_at_300_K_per_cm3": 2.5e+19, "conduction_bottom_at": "Γ", "distance_to_the_next_conduction_band_eV": 2.94, "hole_mass_mₑ": 2.7, "hole_masses_by_direction_mₑ": {"in the ab plane": 2.5, "along c": 3.0}, "hole_density_of_states_mass_mₑ": 2.4, "effective_density_of_valence_states_at_300_K_per_cm3": 9.1e+19, "valence_top_at": "Γ", "distance_to_the_next_valence_band_eV": 0.06}, "structure": {"cell": {"a": 7.129, "c": 5.995}, "sites": [["Cs", "2d", "1/3", "2/3", 0.2432], ["Li", "1a", 0, 0, 0], ["Ga", "1b", 0, 0, 0.5], ["Cl", "6i", 0.1561, 0.8439, 0.7323]], "relaxed_in": "r²SCAN+rVV10", "starting_structure": "a calculated one from the Alexandria database"}, "ground_state": {"method": "r²SCAN+rVV10", "program": "dft", "energy_above_hull_meV_per_atom": 0, "magnetic_order": "none"}, "run_times": {"this_property": ["r²SCAN+rVV10 single point with band energies (10 atoms, 48 k-points, bands at 31 k-points): 18 s on 4 vCPUs (Intel Xeon).", "r²SCAN+rVV10 single point with band energies, 4 runs (10 atoms, 48 k-points): from 7 s (bands at 90 k-points) to 14 s (bands at 320 k-points) on 16 vCPUs (Intel Xeon), summing to 40 s.", "BoltzTraP2, band interpolation and Boltzmann transport (10 atoms, 7 bands, 248 irreducible k-points): 6 s on 4 vCPUs (AMD EPYC).", "Together these used 12 vCPU-minutes."]}}